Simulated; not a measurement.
{"material": "amorphous Ni₆₀Hf₃₁Ta₉", "nominal_atomic_percent": {"Hf": 31.0, "Ni": 60.0, "Ta": 9.0}, "how_its_cells_were_made": "The learned potential PET-MAD-S 1.6 cooled 6 melts of about 99 atoms (starting temperature 2200 to 2400 K) at 17 to 19 K/ps, with its pressure corrected to DFT's, to 45% of their starting temperature, and then to 300 K in a few ps. VASP, in r²SCAN at one k-point, without spin, then relaxed each glass's atoms and volume at 0 K. So fast a quench leaves more disorder than a real glass has, and the composition may really crystallise or unmix.", "cell": "Number 2 of 6. One cell's values scatter about the glass's.", "atoms_in_the_cell": {"Hf": 31, "Ni": 60, "Ta": 10}, "structure": {"method": "A learned potential's quench, relaxed in r²SCAN by VASP.", "cubic_cell_side_angstrom": 11.356, "positions_angstrom": {"Hf": [[1.91, 8.4, 8.99], [1.11, 2.89, 6.29], [4.48, 7.47, 1.07], [3.08, 3.2, 0.98], [5.24, 8.46, 5.64], [4.56, 3.98, 3.89], [5.71, 6.59, 8.25], [1.09, 0.66, 0.07], [9.62, 4.19, 6.55], [7.9, 9.02, 7.58], [0.18, 5.39, 2.64], [7.58, 0.45, 2.81], [9.79, 9.66, 3.44], [1.89, 6.04, 11.07], [1.66, 1.34, 3.41], [9.58, 11.12, 0.52], [6.13, 1.49, 5.32], [6.82, 8.53, 10.59], [3.64, 1.1, 7.9], [2.94, 9.5, 2.96], [10.12, 0.78, 5.36], [8.92, 6.24, 8.77], [2.67, 6.57, 4.39], [2.55, 3.71, 9.03], [6.1, 0.02, 9.37], [4.9, 3.85, 7.01], [10.87, 7.92, 1.01], [10.78, 10.68, 8.39], [5.55, 3.27, 9.97], [9.22, 3.02, 1.88], [8.59, 2.23, 9.19]], "Ni": [[3.4, 2.25, 5.45], [1.91, 7.3, 2.03], [0.13, 9.71, 10.65], [7.01, 4.02, 5.46], [9.99, 9.63, 6.04], [8.49, 8.89, 1.24], [8.83, 5.38, 1.68], [7.64, 1.84, 0.16], [4.26, 5.28, 10.83], [9.42, 4.91, 4.08], [5.14, 5.91, 5.68], [3.09, 0.37, 1.47], [0.37, 7.97, 3.85], [11.02, 3.04, 4.13], [5.09, 10.4, 1.88], [2.1, 8.88, 0.26], [11.15, 3.88, 8.75], [5.74, 10.8, 6.78], [8.37, 0.1, 7.36], [3.48, 1.36, 10.45], [0.61, 10.24, 1.91], [1.0, 3.26, 10.83], [10.73, 8.13, 7.83], [10.45, 0.86, 2.76], [8.41, 10.87, 9.7], [3.39, 5.39, 2.04], [8.16, 4.19, 10.86], [0.49, 2.95, 1.76], [8.8, 6.77, 11.2], [7.78, 10.59, 5.12], [7.02, 6.87, 1.44], [6.6, 5.87, 10.47], [8.22, 2.28, 6.64], [4.45, 1.3, 3.31], [7.92, 8.24, 5.02], [4.09, 7.67, 10.06], [2.03, 10.88, 9.26], [6.98, 10.81, 0.44], [2.73, 4.87, 6.28], [3.2, 5.96, 8.6], [6.67, 2.87, 3.02], [7.58, 6.27, 6.46], [6.28, 1.91, 7.83], [10.53, 1.79, 7.61], [8.65, 2.52, 4.3], [5.5, 10.58, 4.22], [5.24, 9.08, 8.47], [3.34, 9.88, 7.36], [7.28, 4.3, 8.14], [10.27, 2.18, 11.04], [0.76, 10.54, 4.41], [9.27, 7.22, 3.07], [0.4, 5.26, 5.24], [3.21, 7.4, 6.79], [1.28, 0.18, 6.76], [5.04, 6.87, 3.36], [11.1, 7.07, 9.96], [1.07, 1.69, 8.92], [9.36, 8.74, 9.89], [1.98, 3.94, 3.83]], "Ta": [[5.36, 1.36, 0.93], [3.41, 11.12, 5.32], [1.2, 8.83, 6.11], [7.17, 5.89, 3.88], [10.52, 4.85, 11.08], [0.72, 5.93, 7.67], [6.04, 4.51, 1.29], [6.7, 8.81, 2.9], [9.99, 7.04, 5.57], [3.93, 10.19, 10.94]]}}, "density": {"method": "The volume that VASP's r²SCAN gave after the learned potential's quench.", "known_error": "Against 31 measured amorphous metals it was 3% high on average, and its root-mean-square error in a change was 9%.", "g_per_cm3": 12.3}, "resistivity": {"method": "Calculated by the Kubo–Greenwood formula, in r²SCAN without spin, by our plane-wave PAW DFT code, at 500 eV on a shifted 3×3×3 mesh. The formula's delta function is broadened to a half-width of 0.1 eV at 1/e of its height. The conductivity is averaged over the axes. The structure is VASP's relaxed one, with no thermal motion, so the temperature enters only by the Fermi function. Spin–orbit coupling, localisation beyond the cell, and a real sample's impurities, voids and surfaces are left out.", "known_error": "It narrowly missed our bar on 93 measured amorphous metals with under 40% of Mn, Fe and Co. It was about 10% low on average, and the root-mean-square error of the logarithm was 26% (32% among films), against 53% for one constant. By a split made afterwards, the 71 that are based on transition metals give 21% against 28%, with 83% of clearly different pairs in the right order, where our bar is 85%. All ten that measure over 300 µΩ cm came out at 0.4 to 0.7 of that. Only one of the 93 held nitrogen, and none was a boride or phosphide of an early transition metal.", "at_300_k_microohm_cm": 182.0, "at_other_broadenings_microohm_cm": {"0.05 eV": 192.0, "0.2 eV": 173.0, "0.4 eV": 171.0}, "notes_on_the_results": {"cautions": ["Among the checked alloys that were calculated at 100 to 200 µΩ cm, one constant did as well as this method (22%), so a small difference from another such alloy may not be real."]}}, "density_of_states": {"method": "Our sums over the same levels, in r²SCAN without spin, by our plane-wave PAW DFT code, each broadened by exp(−x²/s²) with s = 0.15 eV, and counting both spins.", "known_error": "It wasn't checked against measurements. A measured Sommerfeld coefficient is larger than the bare one, by the electrons' coupling to vibrations and spins.", "at_the_fermi_level_per_ev_and_atom": 0.7}, "run_times": ["r²SCAN ground state and Kubo–Greenwood sums in our DFT code (101 atoms): 422 s on 16 vCPUs (AMD EPYC)."]}